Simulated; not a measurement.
{"formula": "Cs2LiYAt6", "space_group": "Fm-3m", "property": "refractive index and optical absorption", "method": {"name": "r²SCAN+rVV10 by independent particles, moved to HSE06's gap, without excitons, local fields, phonons or spin–orbit coupling", "program": "dft", "known_error": "In our tests on 54 crystals with direct gaps over 1.2 eV, it missed the refractive index measured below the gap by 3% on average, while Abbe numbers were about a quarter too high, and absorption near the edge was often only half the measured."}, "notes": ["If p, d or f levels of At form a band edge, spin–orbit coupling mixes them, which can brighten a weak or forbidden transition, though not one that parity forbids.", "The onsets rest on HSE06's gap, which is too narrow in such halides, and leave out excitons, which lower a real edge and so take back part of that error. In our tests on five, that gap lay from 1.5 eV under the measured edge of absorption to 0.3 above it.", "The remaining notes are on the crystal's structure and ground state.", "Nearly all the compounds of At from which the hull is built are copies of like elements' compounds, so a missing competing phase is likelier than usual.", "Spin–orbit coupling, left out unless a result names it, is strong in At. In our r²SCAN tests it raised four astatides' formation energies by 0.2 eV per At atom, lowered KAtF₄'s by as much, and narrowed the astatides' gaps by up to 0.9 eV.", "The gap in r²SCAN+rVV10 is typically 20 to 30% too narrow, by our tests.", "With spin–orbit coupling a gap in r²SCAN+rVV10 is usually too narrow, so it needn't be nearer the real one than the gap without."], "caution": "Some of these results are doubtful; see the notes after them.", "structure": {"cell": {"a": 12.193}, "sites": [["Cs", "8c", 0.25, 0.25, 0.25], ["Li", "4a", 0, 0, 0], ["Y", "4b", 0.5, 0.5, 0.5], ["At", "24e", 0.2469, 0, 0]], "relaxed_in": "r²SCAN+rVV10", "starting_structure": "a guess, made by putting other elements into another crystal's structure, with its cell estimated from like compounds, by learned potentials and a fit to DFT's volumes"}, "values": {"refractive_index_at_long_wavelengths": 2.08, "electronic_permittivity": 4.31, "refractive_index_at_589_nm": 2.18, "abbe_number": 14, "onset_of_direct_absorption_at_1_per_μm_eV": 3.65, "onset_above_band_gap_eV": 0.15, "onset_of_direct_absorption_at_10_per_μm_eV": 3.89, "direct_absorption_at_589_nm_per_μm": 0, "efficiency_of_an_ideal_solar_cell_0.5_μm_thick_by_direct_absorption_percent": 0.8}, "ground_state": {"method": "r²SCAN+rVV10", "program": "dft", "energy_above_hull_meV_per_atom": 13, "magnetic_order": "none"}, "notes_on_the_results": {"notes": ["Every transition is moved up by 0.53 eV, which makes the least direct gap 3.50 eV, as in HSE06. That is also its band gap.", "The transition across r²SCAN+rVV10's least direct gap, at Γ, is forbidden or nearly so: its Kane energy 2|p|²/m is under 0.01 eV. The first transition at that point whose mean Kane energy is 1 eV or more lies 0.34 eV higher.", "Up to 11 eV, the mean ε₂, smoothed by 0.1 eV, has 5 peaks, of which the lowest in energy and the most prominent are 5.8 at 4.1 eV, 7.6 at 6.6 eV, 5.4 at 7.6 eV and 3.9 at 9.3 eV.", "Spin–orbit coupling, which is left out, narrows the least direct gap by 0.64 eV, and may move the onsets by as much. A solar cell's efficiency could be far from this one."]}, "run_times": {"this_property": ["HSE06 single point with band energies (10 atoms, 3×3×3 k-mesh, bands at 3 k-points): 67 s on 16 vCPUs (Intel Xeon).", "r²SCAN+rVV10 single point with independent-particle optics, 2 runs (10 atoms, 4×4×4 k-mesh): 40 s (1 k-point for the optics, 34 empty bands) and 5.8 min (80 empty bands, k·p interpolation between the k-points) on 4 vCPUs (Intel Xeon).", "Together these used 44 vCPU-minutes."]}}